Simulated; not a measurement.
{"formula": "U2Co2Al", "space_group": "P4/mbm", "property": "magnetic ground state among collinear orders", "method": {"name": "r²SCAN", "program": "dft", "known_error": "On compounds of Ce, Yb and the actinides in our tests, it told rightly whether a magnet has a net moment or is an antiferromagnet in 29 of 41, and gave moments to 30 of 43 that have no magnetic order."}, "notes": ["The moments are spins alone, and a site's is that within a sphere whose radius is about 0.4 of its atom's shortest bond.", "The values with spin–orbit coupling rest on a further run, with no atom moved and the spins started along c. All the others leave it out. A small change in an actinide's spin doesn't show that the coupling matters little.", "The polarisation is averaged over about 0.1 eV.", "Moments that are too large can reverse the polarisation's sign, as they do in iron.", "r²SCAN puts the magnetic metals Cr, Fe and Co too low in energy beside many of their compounds, so one that has been made can seem unstable, most of all where that element is among its competing phases.", "A partly filled 5f shell has several states in r²SCAN, and a calculation can end in one that is up to 0.1 eV per atom above the lowest, with another gap and another ranking of the magnetic orders. In our tests, r²SCAN's volumes for metals with moments on uranium ran from 4% too small to 7% too large.", "The moments on uranium are the spins alone, without the orbital moment, which opposes the spin and is usually as large or larger. The real moments on uranium, and their order, may be quite different, and in many such metals they vanish.", "In our tests r²SCAN made most magnetic metals' net moments too large, a few by over half. A weak moment can be several times too large, and even a large one may not be real.", "DFT can miss strong correlation in the 5f bands of uranium, so the real states at the Fermi level may be quite different."], "caution": "Some of these results are doubtful; see the notes after them.", "structure": {"cell": {"a": 6.923, "c": 3.584}, "sites": [["U", "4g", 0.1665, 0.6665, 0], ["Co", "4h", 0.3572, 0.8572, 0.5], ["Al", "2b", 0, 0, 0.5]], "relaxed_in": "r²SCAN", "starting_structure": "a calculated one from the Materials Project"}, "values": {"magnetic_order": "ferrimagnetic", "kind_of_order_is_decided_in_this_method": true, "net_moment_μB_per_formula_unit": 3.08, "magnetisation_T": 0.42, "site_moments_μB": {"U": 1.59, "Co": -0.63}, "spin_polarisation_at_fermi_level_percent": 11, "with_spin_orbit": {"sizes_of_spin_moments_μB": {"U": 1.33, "Co": 0.54}, "net_spin_moment_μB_per_formula_unit": 2.6}, "without_it_on_the_same_k_points": {"sizes_of_spin_moments_μB": {"U": 1.62, "Co": 0.62}, "net_spin_moment_μB_per_formula_unit": 3.22}, "list_of_orders": [{"order": "the ground state's order (spins opposed in all of the Co–U pairs at 2.59 Å, none of the U–U pairs at 3.26 Å, none at 3.58 Å, none at 3.65 Å and none at 5.16 Å)", "energy_meV_per_magnetic_atom": 0}, {"order": "spins opposed in none of the U–U pairs at 3.26 Å, all at 3.58 Å, all at 3.65 Å and none at 5.16 Å (no moment on Co)", "energy_meV_per_magnetic_atom": 24}, {"order": "spins opposed in all of the U–U pairs at 3.26 Å, all at 3.58 Å, half at 3.65 Å and none at 5.16 Å (no moment on Co)", "energy_meV_per_magnetic_atom": 26}]}, "ground_state": {"method": "r²SCAN", "program": "dft", "energy_above_hull_meV_per_atom": 118}, "notes_on_the_results": {"notes": ["By their coarse meshes of k-points, the list's energies can be several meV off.", "Spins are opposed in all of the Co–U pairs at 2.59 Å and in none of the Co–Co pairs at 2.80 Å.", "This is the lowest state found from 47 collinear starts. The list's distances and energies, per U or Co atom, are from rougher runs with fewer k-points, on the structure relaxed from parallel spins. Some spins of a parallel start turned over by themselves, so there is no relaxed parallel state to compare with. The list leaves out further states, from +28 up.", "Spin–orbit coupling takes the ground state's density of states at the Fermi level from 0.82 to 1.12 per eV per atom. So large a change may come from a sharp peak, and is then unreliable."]}}